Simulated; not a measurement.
{"formula": "Sr3NiInO6", "space_group": "C2/c", "property": "refractive index and optical absorption", "method": {"name": "r²SCAN+U by independent particles, moved to HSE06's gap, without excitons, local fields, phonons or spin–orbit coupling", "program": "dft", "known_error": "We have no test on magnets, and in our tests on 54 other crystals with direct gaps over 1.2 eV, it missed the refractive index measured below the gap by 3% on average."}, "notes": ["Spin–orbit coupling, which is left out, may change the gap and this spectrum.", "The onsets share the error of HSE06's gap. In our tests on 44 magnetic insulators of 3d metals, HSE06 missed the measured gap, mostly an edge of absorption, by 0.7 eV on average, and was usually too wide.", "Coordinates of k are in the reciprocal axes of the conventional cell.", "The remaining notes are on the crystal's structure and ground state.", "In our tests on oxides, the gap in r²SCAN with a U missed measured ones by 0.5 eV on average, and was about as often too wide as too narrow.", "r²SCAN+U can choose the wrong magnetic order, or give one to a crystal that really has none.", "With a U, an order of the d orbitals can distort a crystal far more than it really does."], "caution": "Some of these results are doubtful; see the notes after them.", "structure": {"cell": {"a": 9.063, "b": 9.616, "c": 6.85, "beta": 92.45}, "sites": [["Sr", "4e", 0, 0.1192, 0.25], ["Sr", "8f", 0.1864, 0.4333, 0.3794], ["Ni", "4c", 0.25, 0.25, 0], ["In", "4e", 0, 0.7446, 0.25], ["O", "8f", 0.0696, 0.3469, 0.0452], ["O", "8f", 0.1258, 0.0929, 0.9135], ["O", "8f", 0.2221, 0.3214, 0.7048]], "relaxed_in": "r²SCAN+U (U = 2.4 eV on Ni)", "starting_structure": "a calculated one from the Materials Project"}, "values": {"refractive_index_at_long_wavelengths": 2.03, "electronic_permittivity": 4.12, "refractive_index_at_589_nm": 2.13, "refractive_index_at_589_nm_by_polarisation": {"at 9° from c": 2.0, "along b": 2.11, "nearly perpendicular to the bc plane": 2.26}, "birefringence_at_long_wavelengths": 0.182, "birefringence_at_589_nm": 0.255, "abbe_number": null, "onset_of_direct_absorption_at_1_per_μm_eV": 2.47, "onset_above_band_gap_eV": 0.18, "onset_of_direct_absorption_at_10_per_μm_eV": 3.39, "direct_absorption_at_589_nm_per_μm": 0, "efficiency_of_an_ideal_solar_cell_0.5_μm_thick_by_direct_absorption_percent": 8.8}, "ground_state": {"method": "r²SCAN+U", "program": "dft", "energy_above_hull_meV_per_atom": 0, "magnetic_order": "ferromagnetic", "kind_of_order_is_decided_in_this_method": false}, "notes_on_the_results": {"notes": ["Every transition is moved up by 1.47 eV, which makes the least direct gap 2.45 eV, as in HSE06. The band gap in HSE06 is 2.29 eV, and without phonons nothing is absorbed between the two.", "The transition across r²SCAN+U's least direct gap, at a point near k = (0.16, 0, −0.48), is weak: its Kane energy 2|p|²/m is 0.02 eV, as a mean over polarisations. That is summed over the 2 transitions within about 0.03 eV of the lowest. The first transition at that point whose mean Kane energy is 1 eV or more lies 2.81 eV higher.", "The polarisations' onsets lie close together: their spread, from where one reaches 1 per μm to where all do, is 0.07 eV.", "Up to 9 eV, the mean ε₂, smoothed, has peaks of 0.65 at 2.6 eV, 2.2 at 3.9 eV, 4.2 at 5.4 eV and 3.5 at 7.4 eV.", "The mean index rises by 0.1686 from 656 to 486 nm, for an Abbe number of 6.7, which doesn't count, since the crystal absorbs at or near those wavelengths.", "Sunlight (AM1.5G) offers 9.2 mA/cm² above the band gap of 2.29 eV, of which a film 500 nm thick on a mirror, with no reflection at its front, absorbs 4.8 by direct transitions. With only the radiative loss of a perfect absorber with that gap, a film's efficiency would be 8.8%. That is as uncertain as the absorption near the edge.", "The shift exceeds the gap that it corrects, so the strength of the absorption near the edge is uncertain. Where that absorption is strong, the index is uncertain too, even at long wavelengths. In a magnet one shift for all transitions is crude, and those within an ion's own shell, which colour many such crystals, are missing.", "The remaining notes are on the crystal's structure and ground state.", "The crystal's relaxation began in space group R-3c with 22 atoms in the primitive cell, and didn't keep that symmetry.", "The magnetic order is undecided, since the lowest states are too close to rank with confidence.", "The gap depends on the order: in r²SCAN+U and on the same k-points, another state, with opposed spins and no net moment, has a gap that is 0.09 eV wider."]}, "run_times": {"this_property": ["HSE06 single point with band energies (22 atoms, 30 k-points, bands at 2 k-points, spin-polarised): 64 s on 16 vCPUs (AMD EPYC).", "r²SCAN+U single point with independent-particle optics, 2 runs (22 atoms, 128 k-points, spin-polarised): 63 s (1 k-point for the optics, 69 empty bands) and 21 min (105 empty bands) on 16 vCPUs (AMD EPYC).", "Together these used 6.0 vCPU-hours."]}}